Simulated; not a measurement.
{"formula": "LiTbO2", "space_group": "Pnma", "property": "Seebeck coefficient against doping and temperature", "of": {"carriers": "holes"}, "method": {"name": "Boltzmann equation at a constant relaxation time, on r²SCAN's bands with spin–orbit coupling", "program": "VASP 6.6.1 and BoltzTraP2 26.3.1", "known_error": "In our only tests with gaps over 1 eV in r²SCAN, on three oxides and TiCoSb, whose gaps reach 2.2 eV, it fell short of all 14 measured coefficients, typically by a third."}, "notes": ["The bands are VASP's, with its own PAW files, since our DFT code can't give spin–orbit coupling with the PAW files that we made to hold 4f in the core. So their gap without the coupling can differ from the ground state's.", "BoltzTraP2 interpolated the bands from 161 k-points that symmetry leaves distinct, and misses further points near the edges by about 2 meV.", "Each mass is that of one parabolic band with as many holes and the same conductivity or Seebeck coefficient.", "The values without an axis are for grains of all orientations side by side.", "While one sign of carrier conducts, the coefficient depends on how the relaxation time changes with energy, and not on its length. The second set of values has scattering in proportion to the density of states, which in doped crystals missed measurements by more, nearly always falling short, and sometimes had the wrong sign.", "Doping only moves the Fermi level in the static crystal's bands, which is crude at 10²¹ per cm³. Phonon drag and polarons are left out, and whether the crystal can be so doped or so heated isn't calculated.", "The remaining notes are on the crystal's structure and ground state.", "Tb is calculated as trivalent, with its 4f electrons held in the core, so their moment and levels are left out. Its PAW file is pslibrary's, regenerated with an added f projector that was set by agreement with VASP.", "Tb's filled 4f level can really lie above the anions' bands, and narrow the gap greatly.", "The gap in r²SCAN is usually too narrow, unless a real 4f level lies inside it."], "caution": "Some of these results are doubtful; see the notes after them.", "values": {"net_doping_per_cm3": [1e+18, 1e+19, 1e+20, 1e+21], "seebeck_coefficient_microvolt_per_K": {"300 K": [799, 601, 403, 209], "600 K": [862, 663, 465, 267], "900 K": [895, 697, 498, 300]}, "seebeck_coefficient_with_scattering_by_density_of_states_microvolt_per_K": {"300 K": [744, 546, 349, 166], "600 K": [829, 631, 433, 238], "900 K": [874, 676, 477, 281]}, "seebeck_coefficient_by_axis_microvolt_per_K": {"a": {"300 K": [761, 563, 365, 173], "600 K": [840, 642, 444, 248], "900 K": [887, 689, 491, 294]}, "b": {"300 K": [830, 631, 433, 232], "600 K": [875, 676, 478, 279], "900 K": [901, 703, 504, 305]}, "c": {"300 K": [807, 609, 411, 215], "600 K": [860, 662, 463, 264], "900 K": [890, 692, 494, 295]}}, "conductivity_over_relaxation_time_1e18_per_ohm_m_s": {"300 K": [0.0055, 0.055, 0.55, 5.4], "600 K": [0.0044, 0.044, 0.44, 4.3], "900 K": [0.0036, 0.036, 0.35, 3.5]}, "conductivity_over_relaxation_time_by_axis_1e18_per_ohm_m_s": {"a": {"300 K": [0.0062, 0.062, 0.61, 5.4], "600 K": [0.0038, 0.038, 0.38, 3.6], "900 K": [0.0029, 0.029, 0.29, 2.8]}, "b": {"300 K": [0.007, 0.07, 0.7, 7.4], "600 K": [0.0066, 0.066, 0.66, 6.5], "900 K": [0.0056, 0.056, 0.55, 5.5]}, "c": {"300 K": [0.0034, 0.034, 0.34, 3.4], "600 K": [0.0028, 0.028, 0.28, 2.7], "900 K": [0.0022, 0.022, 0.22, 2.2]}}, "fermi_level_below_the_valence_band_top_eV": {"300 K": [-0.17, -0.11, -0.05, 0.01], "600 K": [-0.41, -0.29, -0.17, -0.04], "900 K": [-0.66, -0.48, -0.3, -0.12]}, "conductivity_mass_in_electron_masses": {"300 K": [5.1, 5.1, 5.1, 5.2], "600 K": [6.4, 6.4, 6.4, 6.6], "900 K": [7.9, 7.9, 8.0, 8.1]}, "seebeck_mass_in_electron_masses": {"300 K": [11, 11, 11, 10], "600 K": [8.7, 8.7, 8.6, 8.4], "900 K": [7.5, 7.5, 7.5, 7.3]}, "highest_power_factor_over_relaxation_time_1e10_W_per_m_K2_s": {"300 K": 24, "600 K": 30, "900 K": 31}, "doping_at_that_power_factor_per_cm3": {"300 K": 1e+21, "600 K": 1e+21, "900 K": 1e+21}, "seebeck_coefficient_at_that_power_factor_microvolt_per_K": {"300 K": 209, "600 K": 267, "900 K": 300}, "gap_of_these_bands_eV": 5.22}, "structure": {"cell": {"a": 11.23, "b": 3.39, "c": 5.283}, "sites": [["Li", "4c", 0.0657, 0.25, 0.0961], ["Tb", "4c", 0.3596, 0.25, 0.0453], ["O", "4c", 0.0268, 0.25, 0.743], ["O", "4c", 0.2036, 0.25, 0.3029]], "relaxed_in": "r²SCAN", "starting_structure": "a calculated one from the Materials Project"}, "ground_state": {"method": "r²SCAN", "program": "our DFT code", "energy_above_hull_meV_per_atom": 0, "magnetic_order_without_4f_moments": "none"}, "notes_on_the_results": {"notes": ["The holes are so heavy that they may hop rather than move in bands, which the calculation assumes.", "The bands have a gap of 5.22 eV, against a gap of 5.25 eV without spin–orbit coupling. The 4f electrons of Tb are held in the core. That leaves out their moments, which would scatter the carriers, and their levels, which may lie in the gap and trap them.", "Within 0.3 eV of their top, the valence bands have maxima at Γ (one valley), at Γ (one valley, shared by 2 bands, 0.04 eV lower), at a point near k = (0.5, 0.19, 0) (2 valleys, 0.07 eV lower), at a point near k = (0, 0.28, 0.5) (2 valleys, 0.11 eV lower) and further off at other points. Here k is in the reciprocal axes of the conventional cell. Valleys with a barrier of under 15 meV between them count as one.", "The highest power factor is sought among the dopings of 10¹⁷ to 10²¹ per cm³ that give the coefficient the carriers' own sign, and leave the Fermi level within 0.5 eV of the gap. At 300, 600 and 900 K it is still rising at one of those limits.", "The remaining notes are on the crystal's structure and ground state.", "Only estimates put some other structures of this formula higher, so one may still be lower. They rest on stored DFT results in VASP's r²SCAN, shifted by a fit to the scale of our DFT code's r²SCAN. Only the shift depends on structures that a learned potential relaxed."]}, "run_times": {"this_property": ["VASP, r²SCAN single point, 2 runs (16 atoms): 2.1 min (24 k-points, light settings) and 3.6 min (96 k-points) on 4 vCPUs.", "VASP, r²SCAN single point with band energies (16 atoms, 48 k-points, bands at 108 k-points): 4.1 min on 16 vCPUs (Intel Xeon).", "VASP, r²SCAN+SOC single point with band energies, 3 runs (16 atoms, 48 k-points): from 14 min (bands at 27 k-points) to 29 min (bands at 116 k-points) on 16 vCPUs, summing to 60 min.", "BoltzTraP2, band interpolation and Boltzmann transport (16 atoms, 16 bands, 161 irreducible k-points): 6 s on 4 vCPUs (Intel Xeon).", "BoltzTraP2, band interpolation and search for valleys (16 atoms, 16 bands, 161 irreducible k-points): 3 s on 4 vCPUs (Intel Xeon).", "Together these used 18 vCPU-hours."]}}